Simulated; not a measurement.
{"formula": "LaY8", "space_group": "Fmm2", "property": "electric field gradients and quadrupole couplings", "method": {"name": "r²SCAN", "program": "dft", "known_error": "In our tests on 74 crystals, none a known magnet or with a U, 83 quadrupole couplings lay typically 10% from the measured ones, but small ones can be far off, and in four salts with nearly degenerate d orbitals Fe's Mössbauer splittings were mostly 1.6 to 3 times too large."}, "notes": ["The gradients are for atoms at rest. Vzz is the tensor's principal value of largest size. A coupling is the size of eQVzz/h, for the isotope's tabulated quadrupole moment Q (Stone, IAEA, INDC(NDS)-0833, 2021). A site's number counts its element's sites in the structure's order.", "The gradients are those of the magnetic state, whose order, uneven filling of the orbitals or slight distortion can give a site a gradient or an asymmetry that the structure's symmetry forbids. Where it makes a site's atoms differ, the largest is given. An NQR line leaves out the hyperfine field of that order, which would split it.", "The remaining notes are on the crystal's structure and ground state.", "r²SCAN can give a metal moments that are too large, or that the real one lacks, and can choose the wrong order."], "structure": {"cell": {"a": 5.295, "b": 15.775, "c": 14.778}, "sites": [["La", "4a", 0, 0, 0], ["Y", "4a", 0, 0, 0.3302], ["Y", "4a", 0, 0, 0.6631], ["Y", "8c", 0, 0.1653, 0.8299], ["Y", "8c", 0, 0.1678, 0.163], ["Y", "8c", 0, 0.1683, 0.5014]], "relaxed_in": "r²SCAN", "starting_structure": "a calculated one from the Alexandria database"}, "values": {"sites": {"La": {"Vzz_1e21_V_per_m2": 2.34, "asymmetry": 0.43, "Vzz_axis": "along c", "isotope": "139La", "quadrupole_coupling_size_MHz": 11.6, "highest_NQR_line_MHz": 2.45}, "Y1": {"Vzz_1e21_V_per_m2": -1.02, "asymmetry": 0.4}, "Y2": {"Vzz_1e21_V_per_m2": 2.95, "asymmetry": 0.71}, "Y3": {"Vzz_1e21_V_per_m2": -1.29, "asymmetry": 0.51}, "Y4": {"Vzz_1e21_V_per_m2": 3.43, "asymmetry": 0.47}, "Y5": {"Vzz_1e21_V_per_m2": 1.07, "asymmetry": 0.25}}}, "ground_state": {"method": "r²SCAN", "program": "dft", "energy_above_hull_meV_per_atom": 54, "magnetic_order": "ferromagnetic"}, "notes_on_the_results": {"notes": ["At Y1, Y2, Y3, Y4 and Y5, a coarser mesh of k-points may change the gradient by up to a quarter, or by 0.04 × 10²¹ V/m² where it is small.", "The remaining notes are on the crystal's structure and ground state.", "The crystal's relaxation began in space group I4/mmm with 9 atoms in the primitive cell, and didn't keep that symmetry."]}, "run_times": {"this_property": ["r²SCAN single point with electric field gradients, 2 runs (9 atoms, spin-polarised): 2.8 min (648 k-points) and 5.0 min (1,296 k-points) on 16 vCPUs (AMD EPYC)."]}}